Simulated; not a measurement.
{"film": "amorphous SiBCN with 8% H", "guest": "Li", "charge": "+1", "method": "Plane-wave PAW DFT in our DFT code, at Γ, in fixed periodic cells with one added atom of the guest. Many starts were proposed by a learned potential, and r²SCAN found every structure here, with a cutoff of 330 eV, coarse grids and a held total spin. Energies are single points at those structures, with a free spin and the program's search for lower electronic states, in r²SCAN, r²SCAN+rVV10 and PBEsol at 570 eV, and in HSE06 and DD-PBE0 at 510 eV. (The cutoffs are smooth, and the program's warnings quote their upper ends, 10% higher.) Another method may prefer another site, spin or path than r²SCAN's. DD-PBE0 is PBE0 with 1/ε∞ of exact exchange, here 0.27. A full shell with a wide gap was tested for a magnetic state only in r²SCAN. There is no spin–orbit coupling, and no thermal or zero-point term. A cell's highest filled and lowest empty Kohn–Sham levels are given where they lie at the guest, shifted for its images, which can put them outside the gap.", "cells": "The film is modelled by 5 periodic cells, with no surface, which were chosen from 12 for a low energy and a wide gap. Each was built from chosen groups, with no dangling bond, by Wooten, Winer and Weaire's bond switching on our own rough springs, at a chosen 2.3 g/cm³, so its chemistry is assumed, and a deposited film has more defects. The learned potential PET-MAD-S 1.6 then relaxed each, with or without a brief anneal, and kept whichever of 20 or more local disturbances lowered it, and r²SCAN+rVV10 relaxed it to zero stress. This record uses 3 of them. Once relaxed, the first has a threefold Si, a twofold B and two threefold C, and the second a twofold N.", "check_against_measurements": "This film and charge haven't been checked. In the method's main check, which it missed, singly charged ions' barriers in SiO₂ and As₂Se₃ were about a quarter too low. Six looser comparisons were from 56% too low to 31% too high, and four disputed or doubtful measurements were missed by factors of 2 to 9.", "known_errors": "Cells' barriers scatter by a median 21% of their mean. A missed chain leaves a barrier too high, and a missed site too low. Searched twice as hard from another seed, 11 barriers under 2.8 eV moved by a mean of 7% (37% at worst). Higher ones are usually too high: 11 moved by a mean of 12% (39% at worst), mostly downwards. The RPA, at r²SCAN's structures, differed from 113 full shells' barriers by a mean of 4%, and VASP's r²SCAN from 14 barriers by 1%. In cells four times as large, 9 barriers at charge +1 moved by a mean of 1.4%, and 3 other saddles weren't found again. Real films have rarer and deeper traps, and other defects, than a few small cells do.", "film_alone": {"atoms_in_a_cell": {"Si": 28, "B": 24, "N": 54, "C": 8, "H": 10}, "density_g_per_cm3": 2.4, "r²SCAN_permittivity_at_Γ_as_a_median_of_three_cells": {"static": 6.78, "optical": 3.76}, "gap_at_Γ_eV": {"r²SCAN": 2.57, "r²SCAN+rVV10": 2.55, "PBEsol": 2.1, "HSE06": 3.32, "DD-PBE0": 4.23}, "flaws_summed_over_these_cells": {"Si with 3 bonds": 1, "Si with 5 bonds": 1, "B with 2 bonds": 1, "N with 4 bonds": 4, "C with 3 bonds": 2, "N with 2 bonds": 1, "B with 4 bonds": 2}}, "definitions": "A cell's barrier is the highest top on the lowest chain of hops found that takes the guest from its lowest site to a site at least 10 Å away, and counts from the lowest site. The search, in r²SCAN, pulled the guest from the low sites in many directions, ran elastic bands between some of them, converged the saddles that mattered, and relaxed to both sides of each. The other methods were run only at the first site and r²SCAN's one or two highest tops, so they can miss their own highest. It's that atom's own barrier, with no field and no other defect. The charge is the whole cell's, and the barrier has no correction for its images. The film's strain energy is that of its atoms as they stand, with the guest taken away, over the untouched film. Its lasting change compares the last site with the first, each emptied and relaxed. Two of the film's atoms count as bonded up to 0.33 Å over their covalent radii's sum, unless both are Si, Ge, B or P and they share two or more N, O or C neighbours. A bond is listed as broken or made only if their distance also changes by over 0.5 Å, and a metal's contacts with metals, Si or Ge aren't listed.", "this_charge's_mean_energy_over_the_stablest_at_mid-gap_eV": {"r²SCAN": 0.0, "HSE06": 0.0}, "mean_barrier_eV": {"r²SCAN": 1.21, "r²SCAN+rVV10": 1.2, "PBEsol": 1.16, "HSE06": 1.23, "DD-PBE0": 1.24}, "methods_spread_percent_of_r²SCAN's": 7, "methods_agree_on_the_cells'_order": true, "rates": {"about": "log₁₀ of the rate a second of such a move, from each method's mean barrier, with an assumed prefactor of 10¹³ a second, no field, and the film and the charge unchanged. An error of 0.2 eV is 1.5 powers of ten at 400 °C.", "100 °C": {"r²SCAN": -3.3, "r²SCAN+rVV10": -3.2, "PBEsol": -2.7, "HSE06": -3.6, "DD-PBE0": -3.7, "r²SCAN's_slowest_and_fastest_cells": [-5.9, 0.1]}, "400 °C": {"r²SCAN": 3.9, "r²SCAN+rVV10": 4.0, "PBEsol": 4.3, "HSE06": 3.8, "DD-PBE0": 3.7, "r²SCAN's_slowest_and_fastest_cells": [2.5, 5.8]}}, "by_cell": {"cell 1": {"search": "126 pulls and 6 bands met 43 sites and 12 converged saddles, in 6,081 force calls, of which the last 3,741 gained little or nothing.", "barrier_eV": {"r²SCAN": 0.96, "r²SCAN+rVV10": 0.95, "PBEsol": 0.91, "HSE06": 0.98, "DD-PBE0": 0.99, "r²SCAN in VASP 6.6.1": 0.95, "RPA on r²SCAN's orbitals, at Γ only, with a screening cutoff of 400 eV": 0.97}, "r²SCAN": {"lowest_site": {"film's_bonds_changed": {"made": {"B–N": 1}}, "neighbours_Å": "N 2.04, C 2.21, B 2.24, N 2.34", "guest's_Bader_charge_e": 0.92, "cell's_moment_μB": 0, "film's_strain_energy_eV": 0.29, "atoms_within_3.6_Å_of_the_guest_xyz": "N 1.28 1.39 -0.77; C 0.74 1.00 1.83; B 1.58 1.44 0.69; N 0.17 -1.89 1.37; Si 0.30 -0.60 2.59; H -0.77 -2.29 1.36; B 1.21 -2.82 0.87; Si 2.57 1.09 -1.94; Si 1.10 2.99 -1.52"}, "highest_top": {"distance_from_the_lowest_site_Å": 9.2, "film's_bonds_changed_since_then": "none", "neighbours_Å": "N 2.10, N 2.31, Si 2.43, N 2.48", "guest's_Bader_charge_e": 0.93, "cell's_moment_μB": 0, "film's_strain_energy_eV": 0.45, "atoms_within_3.6_Å_of_the_guest_xyz": "N 0.39 0.57 -1.98; N -0.70 2.20 0.16; Si 0.54 2.11 -1.08; N 1.86 1.64 -0.05; H -0.52 0.45 -2.43; Si -0.68 1.84 1.94; H -0.95 -0.42 2.56; N -1.48 0.44 2.53; B 1.45 -0.23 -2.66; C 1.07 1.62 2.38; H 2.12 -2.35 -0.30; B 2.01 2.40 1.22; Si 3.20 0.99 -0.85; H -0.08 -1.40 -3.31"}, "hops": [{"top_eV": 0.94, "neighbours_at_the_top_Å": "N 2.30, N 2.30, N 2.50, Si 2.59", "next_site_eV": 0.37, "neighbours_there_Å": "N 2.17, N 2.17, N 2.19, N 2.32, N 2.36, B 2.37", "guest_moves_Å": 7.3, "film's_largest_move_Å": 0.9, "lesser_sites_passed": 2}, {"top_eV": 0.65, "neighbours_at_the_top_Å": "N 2.03, B 2.39", "next_site_eV": 0.51, "neighbours_there_Å": "N 2.13, N 2.26, N 2.28", "guest_moves_Å": 2.6, "film's_largest_move_Å": 0.9}, {"top_eV": 0.75, "neighbours_at_the_top_Å": "N 1.95, N 2.12, C 2.25, B 2.46", "next_site_eV": 0.46, "neighbours_there_Å": "N 2.05, N 2.07, B 2.45, C 2.47", "guest_moves_Å": 0.7, "film's_largest_move_Å": 2.1}, {"top_eV": 0.96, "neighbours_at_the_top_Å": "N 2.10, N 2.31, Si 2.43, N 2.48", "next_site_eV": 0.32, "neighbours_there_Å": "N 2.15, N 2.24, N 2.36, N 2.46, N 2.56", "guest_moves_Å": 4.0, "film's_largest_move_Å": 0.5}], "film's_bonds_changed_at_the_end": "none", "lasting_change_in_the_film_eV": 0.0}}, "cell 2": {"search": "185 pulls and 6 bands met 93 sites and 13 converged saddles, in 7,729 force calls, of which the last 3,694 gained little or nothing.", "barrier_eV": {"r²SCAN": 1.4, "r²SCAN+rVV10": 1.41, "PBEsol": 1.32, "HSE06": 1.39, "DD-PBE0": 1.4}, "r²SCAN": {"lowest_site": {"film's_bonds_changed": {"broken": {"Si–N": 1, "B–C": 2, "B–N": 1}, "made": {"B–N": 4}}, "neighbours_Å": "N 2.12, N 2.16, N 2.33, N 2.59", "guest's_Bader_charge_e": 0.91, "cell's_moment_μB": 0, "film's_strain_energy_eV": -1.71, "atoms_within_3.6_Å_of_the_guest_xyz": "N 1.99 0.74 -0.12; N -0.37 -0.27 -2.11; N 0.68 1.14 1.91; H -1.98 1.50 0.14; N 0.64 -2.36 -0.84; B 2.01 1.03 1.28; N -2.30 1.04 0.99; H -1.16 0.21 -2.53; B 0.08 2.40 1.45; B 1.96 -1.76 -1.12; Si -0.59 -2.03 -2.12; Si 1.16 0.34 -2.89; Si 1.99 2.37 -0.74; B 3.12 -0.17 -0.72; N 0.76 3.15 0.32; N 2.43 -0.64 -2.13; N 1.53 2.00 -2.39; N 3.08 -1.60 -0.30; Si 0.73 -3.39 0.66; Si 0.59 0.42 3.50"}, "highest_top": {"distance_from_the_lowest_site_Å": 3.7, "film's_bonds_changed_since_then": "none", "neighbours_Å": "N 1.88, N 1.98, B 2.14", "guest's_Bader_charge_e": 0.9, "cell's_moment_μB": 0, "film's_strain_energy_eV": -1.58, "atoms_within_3.6_Å_of_the_guest_xyz": "N -1.53 -0.01 -1.09; N 1.94 -0.01 0.40; B 1.25 0.44 1.68; H -1.50 -1.01 -1.31; Si 2.27 -0.59 -1.40; N 1.03 1.83 1.85; Si -2.89 0.38 -0.03; N 1.03 -0.60 2.73; N 1.62 -2.19 -1.65; N -2.86 -0.26 1.58; Si -1.99 0.70 -2.65; B -1.99 -0.76 2.68; H 1.02 -2.29 -2.46; N -2.85 2.05 0.03; N 0.21 -3.24 1.43; N -1.28 0.36 3.31"}, "hops": [{"top_eV": 1.4, "neighbours_at_the_top_Å": "N 1.88, N 1.98, B 2.14", "next_site_eV": 0.29, "neighbours_there_Å": "N 1.93, N 2.08, N 2.18, N 2.50", "guest_moves_Å": 5.2, "film's_largest_move_Å": 0.5, "lesser_sites_passed": 1}, {"top_eV": 0.71, "neighbours_at_the_top_Å": "N 2.01, N 2.25", "next_site_eV": 0.5, "neighbours_there_Å": "C 2.06, N 2.15", "guest_moves_Å": 3.3, "film's_largest_move_Å": 0.5}, {"top_eV": 1.0, "top_is": "a site with next to no barrier beside it", "neighbours_at_the_top_Å": "N 2.07, N 2.30, N 2.51", "next_site_eV": 0.38, "neighbours_there_Å": "N 2.10, N 2.27, N 2.35, N 2.44, B 2.59", "guest_moves_Å": 4.8, "film's_largest_move_Å": 1.7, "lesser_sites_passed": 1}], "film's_bonds_changed_at_the_end": "none", "lasting_change_in_the_film_eV": 0.0}}, "cell 3": {"search": "179 pulls and 4 bands met 32 sites and 23 converged saddles, in 6,160 force calls, of which the last 3,783 gained little or nothing.", "barrier_eV": {"r²SCAN": 1.26, "r²SCAN+rVV10": 1.25, "PBEsol": 1.24, "HSE06": 1.32, "DD-PBE0": 1.33}, "r²SCAN": {"lowest_site": {"film's_bonds_changed": "none", "neighbours_Å": "N 2.01, N 2.04, N 2.06, N 2.25", "guest's_Bader_charge_e": 0.89, "cell's_moment_μB": 0, "film's_strain_energy_eV": 0.73, "atoms_within_3.6_Å_of_the_guest_xyz": "N -0.31 1.98 -0.18; N 0.06 -1.86 0.84; N -0.06 -1.13 -1.72; N -2.23 0.34 0.02; H 0.41 2.10 -0.89; B -1.61 1.46 -0.90; Si -0.61 -2.42 -0.70; B -2.17 0.47 1.50; B 1.43 -2.37 0.65; N -1.41 0.82 -2.40; B -0.81 -0.41 -2.76; B 1.25 -1.74 -1.97; C 2.26 -1.74 -0.72; N -1.97 -0.72 2.34; Si -1.01 -2.16 2.14; H 1.29 1.81 2.46; B 3.28 -0.50 -0.58; Si 0.09 3.24 0.98"}, "highest_top": {"distance_from_the_lowest_site_Å": 8.9, "film's_bonds_changed_since_then": "none", "neighbours_Å": "N 1.99, H 2.00, C 2.27, B 2.34, Si 2.59", "guest's_Bader_charge_e": 0.91, "cell's_moment_μB": 0, "film's_strain_energy_eV": 0.55, "atoms_within_3.6_Å_of_the_guest_xyz": "N 1.33 -0.63 1.34; H -1.40 0.80 -1.18; C 1.66 1.09 -1.10; B 2.33 0.05 0.25; N -1.30 1.80 -1.02; B 0.96 -2.05 1.09; Si 0.39 2.39 -0.90; N 1.19 -1.15 -2.18; B 2.00 0.07 -2.19; N 0.91 2.93 0.74; N 1.55 -2.91 0.09; B 1.68 -0.58 2.79; N 0.04 -2.73 1.94; N 3.21 -1.00 -0.40; H -0.48 -2.19 2.62; Si 2.28 -2.22 -1.36; B 2.12 2.42 1.40; N 3.15 1.43 0.69; B 3.01 1.81 -0.77"}, "hops": [{"top_eV": 0.75, "neighbours_at_the_top_Å": "H 1.67, N 1.89, N 2.02, N 2.13, B 2.23", "next_site_eV": 0.38, "neighbours_there_Å": "N 2.04, N 2.22, N 2.57", "guest_moves_Å": 2.4, "film's_largest_move_Å": 1.7, "lesser_sites_passed": 1}, {"top_eV": 0.73, "neighbours_at_the_top_Å": "N 2.00, N 2.07, H 2.15, B 2.23, Si 2.74", "next_site_eV": 0.53, "neighbours_there_Å": "N 2.09, N 2.14, H 2.18, B 2.38", "guest_moves_Å": 1.7, "film's_largest_move_Å": 1.8}, {"top_eV": 1.09, "neighbours_at_the_top_Å": "N 2.11, N 2.31", "next_site_eV": 0.77, "neighbours_there_Å": "N 2.10, N 2.23, N 2.40, N 2.49", "guest_moves_Å": 3.9, "film's_largest_move_Å": 0.7}, {"top_eV": 1.26, "neighbours_at_the_top_Å": "N 1.99, H 2.00, C 2.27, B 2.34, Si 2.59", "next_site_eV": 0.78, "neighbours_there_Å": "N 2.06, C 2.19, N 2.25, Si 2.59", "guest_moves_Å": 6.4, "film's_largest_move_Å": 0.6, "lesser_sites_passed": 2}, {"top_eV": 0.96, "neighbours_at_the_top_Å": "N 2.18, N 2.39", "next_site_eV": 0.0, "neighbours_there_Å": "N 2.01, N 2.04, N 2.06, N 2.25", "guest_moves_Å": 3.2, "film's_largest_move_Å": 1.3}], "film's_bonds_changed_at_the_end": "none", "lasting_change_in_the_film_eV": 0.0}}}, "doubts": ["Some of these results are doubtful; see the notes after them."], "notes_on_the_results": {"doubts": ["At the lowest site in cell 1, the guest binds to or undoes a flaw of the cell's own (B with 2 bonds, C with 3 bonds), which may hold some of the charge, and may be rarer in a real film.", "At the lowest site in cell 2, the guest binds to or undoes a flaw of the cell's own (N with 2 bonds), which may hold some of the charge, and may be rarer in a real film."]}, "run_times": ["further relaxations at one charge, in r²SCAN at the searches' cutoff, in our DFT code, 3 runs (125 atoms): 843 to 1,397 s each on 8 vCPUs (AMD EPYC, Intel Xeon).", "a stretch of the search for hops, in r²SCAN at the searches' cutoff, in our DFT code, 7 runs (125 atoms): 1,204 to 7,412 s each on 8 vCPUs (AMD EPYC, Intel Xeon).", "single points in r²SCAN, with the search for lower states, in our DFT code, 10 runs (124 to 125 atoms): 96 to 577 s each on 8 vCPUs (AMD EPYC, Intel Xeon).", "single points in r²SCAN, then r²SCAN+rVV10, then PBEsol, with the search for lower states, in our DFT code, 8 runs (125 atoms): 68 to 141 s each on 8 vCPUs (AMD EPYC, Intel Xeon).", "single points in HSE06, then DD-PBE0, with the search for lower states, in our DFT code, 8 runs (125 atoms): 13 to 26 s each on one H200.", "relaxations of the film with the guest taken out, in r²SCAN at the searches' cutoff, in our DFT code, 3 runs (124 atoms): 138 to 193 s each on 4 vCPUs (AMD EPYC).", "single point with r²SCAN, then the RPA, in our DFT code, 3 runs (125 atoms): 31 to 36 s each on one H200."]}